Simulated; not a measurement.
{"formula": "YAuO3", "space_group": "P2_1/m", "property": "band gap under pressure", "method": {"name": "r²SCAN, from cells of slightly less and more volume with the shape and atoms relaxed, at 0 K", "program": "dft", "known_error": "In our tests of r²SCAN on nine mostly stiff crystals without moments, the gap's dE/d ln V was on average 1.0 eV from the measured one and its dE/dP 7 meV per GPa, though a soft crystal's error per GPa can be many times that."}, "notes": ["The slopes leave out spin–orbit coupling, which can change them.", "The remaining notes are on the crystal's structure and ground state.", "In our tests on compounds of Rh, Ir, Pd, Pt or Au with oxygen or a halogen, the gap in r²SCAN was typically 30 to 50% narrower than HSE06's, which may itself be too wide."], "caution": "Some of these results are doubtful; see the notes after them.", "structure": {"cell": {"a": 3.423, "b": 6.778, "c": 5.52, "beta": 91.15}, "sites": [["Y", "2e", 0.2651, 0.25, 0.506], ["Au", "2a", 0, 0, 0], ["O", "2e", 0.8178, 0.25, 0.1636], ["O", "4f", 0.2441, 0.556, 0.3236]], "relaxed_in": "r²SCAN", "starting_structure": "a calculated one from the Alexandria database"}, "values": {"gap_slope_with_pressure_meV_per_GPa": null, "gap_slope_with_log_volume_eV": null, "least_direct_gap_slope_with_log_volume_eV": null, "hydrostatic_bulk_modulus_GPa": 102}, "ground_state": {"method": "r²SCAN", "program": "dft", "energy_above_hull_meV_per_atom": 6, "band_gap_eV": 1.46, "band_gap_with_spin_orbit_eV": 1.55, "magnetic_order": "none"}, "notes_on_the_results": {"notes": ["With 2% less and more volume (steps of 0.02 in ln V), and the shape and atoms relaxed, the pressure changes by +2.31 and −1.78 GPa, which is a bulk modulus of 102 GPa. Each 1% of volume changes a by 0.45%, b by 0.14% and c by 0.43%, and the angles too.", "The r²SCAN gap changes by −2 meV when squeezed and by +18 meV when stretched. Those make no single slope. The squeezed side alone gives a dE/d ln V of 0.08 eV and the stretched side 0.92, and neither counts as a result.", "The least direct gap changes by +2 meV when squeezed and by +16 meV when stretched. Those make no single slope. The squeezed side alone gives a dE/d ln V of −0.10 eV and the stretched side 0.81, and neither counts as a result.", "The remaining notes are on the crystal's structure and ground state.", "The crystal lies 6 meV per atom above another structure of this formula, one built by analogy with a form of LaAuO₃, in space group Pbcm."]}, "run_times": {"this_property": ["r²SCAN relaxation in a fixed cell, 9 runs (10 atoms, 280 k-points): from 8 s (1 step) to 13 s (3 steps) on 16 vCPUs (AMD EPYC), summing to 1.8 min.", "r²SCAN single point with band energies, 3 runs (10 atoms, bands at 78 k-points): from 12 s (84 k-points) to 14 s (64 k-points) on 4 vCPUs (AMD EPYC), summing to 39 s.", "Together these used 31 vCPU-minutes."]}}